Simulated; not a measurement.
{"formula": "Au8Zn2Al", "space_group": "C2/m", "property": "Mössbauer parameters", "of": {"nucleus": "197Au"}, "method": {"name": "r²SCAN", "program": "dft", "known_error": "Those of linear gold(I) were 11 to 38% too small, and those of square-planar gold(III) up to 1.9 mm/s off, most of all where the measured one is near zero."}, "notes": ["Spin–orbit coupling is left out, which can move the gradients at and beside Au. In our tests it moved some heavy elements' by next to nothing, and Bi's in Bi₂Se₃ by over half."], "caution": "Some of these results are doubtful; see the notes after them.", "values": {"sites": {"Au1": {"isomer_shift_mm_per_s": null, "quadrupole_splitting_mm_per_s": 1.41, "Vzz_1e21_V_per_m2": 13.2, "asymmetry": 0.23, "Vzz_axis": "at 83° to its shortest bond (to Al)"}, "Au2": {"isomer_shift_mm_per_s": null, "quadrupole_splitting_mm_per_s": 0.71, "Vzz_1e21_V_per_m2": 6.09, "asymmetry": 0.79, "Vzz_axis": "at 63° to its shortest bond (to Al)"}, "Au3": {"isomer_shift_mm_per_s": null, "quadrupole_splitting_mm_per_s": -0.81, "Vzz_1e21_V_per_m2": -7.45, "asymmetry": 0.41, "Vzz_axis": "towards a neighbouring Au"}, "Au4": {"isomer_shift_mm_per_s": null, "quadrupole_splitting_mm_per_s": 1.86, "Vzz_1e21_V_per_m2": 17.4, "asymmetry": 0.17, "Vzz_axis": "at 51° to its shortest bond (to Al)"}}}, "structure": {"cell": {"a": 14.642, "b": 4.29, "c": 6.476, "beta": 113.72}, "sites": [["Au", "4i", 0.1173, 0, 0.4281], ["Au", "4i", 0.1566, 0, 0.904], ["Au", "4i", 0.3213, 0, 0.7759], ["Au", "4i", 0.4831, 0, 0.2487], ["Zn", "4i", 0.3091, 0, 0.3236], ["Al", "2a", 0, 0, 0]], "relaxed_in": "r²SCAN", "starting_structure": "a guess, made by putting other elements into a known structure and scaling its cell"}, "ground_state": {"method": "r²SCAN", "program": "dft", "energy_above_hull_meV_per_atom": 15, "magnetic_order": "none"}, "notes_on_the_results": {"notes": ["The parameters are for atoms at rest. Velocities are for the γ ray of 77.3 keV. The splitting has the sign of eQVzz, for the ground level's tabulated quadrupole moment Q of +547 mb (Stone, IAEA, INDC(NDS)-0833, 2021). A site's number counts its element's sites in the structure's order.", "At Au1 the isomer shift comes out as +1.63 mm/s.", "At Au2 the isomer shift comes out as +1.15 mm/s.", "At Au2, a coarser mesh of k-points changes the quadrupole splitting by 0.04 mm/s.", "At Au3 the isomer shift comes out as +0.04 mm/s.", "At Au4 the isomer shift comes out as +1.12 mm/s.", "By Löwdin's projections in the DFT code, Au1's d orbitals hold 9.74 electrons, and dxy + dx²−y² − (dxz + dyz)/2 − dz² is −0.07, with z along the axis of Vzz; Au3's d orbitals hold 9.77 electrons, and dxy + dx²−y² − (dxz + dyz)/2 − dz² is +0.02, with z along the axis of Vzz; Au4's d orbitals hold 9.74 electrons, and dxy + dx²−y² − (dxz + dyz)/2 − dz² is −0.03, with z along the axis of Vzz. These counts move charge from anions to cations, so they compare only between sites with like neighbours, and to about 0.03 electron. A positive imbalance makes Vzz more positive, but uneven p orbitals, which aren't counted, often outweigh it.", "The isomer shift is against a source in Pt, from the density at the nucleus by a straight line that is fitted to the measured shifts of 12 sites. It misses those by nearly a fifth of their range, so the shift isn't given as a value.", "The remaining notes are on the crystal's structure and ground state.", "The crystal's relaxation moved far from the starting structure."]}, "run_times": {"this_property": ["r²SCAN single point with electric field gradients (11 atoms, 1,024 k-points): 47 s on 16 vCPUs (Intel Xeon).", "r²SCAN single point with electric field gradients on a coarser k-mesh as a check (11 atoms, 480 k-points): 55 s on 4 vCPUs (Intel Xeon).", "r²SCAN single point (11 atoms, 480 k-points): 37 s on 16 vCPUs (Intel Xeon).", "Together these used 26 vCPU-minutes."]}}